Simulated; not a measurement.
{"fragment": "I", "formula": "I", "face": "ZrSi₂(021)", "about": "Part of a network of reactions for the thermal atomic layer deposition of ZrSi2 on itself. The slab was cut from the crystal at rev-vdW-DF2's lattice (a = 3.698, b = 14.789, c = 3.674 Å), and is 8.9 Å thick, with its lowest 56% of atoms held and Si outermost. In rev-vdW-DF2 it had the lowest surface energy, by only 2.8%, of 36 endings of 9 low-index faces that aren't polar, each in its smallest cell, at chemical potentials midway between those of the film's equilibria with its two neighbouring solids. In rev-vdW-DF2's tests of this slab with Cl, CO and an adatom, a finer k-mesh than the energies' moved an energy of adsorption by up to 0.02 eV (1.3%), a wider cell (where the site was the same) by 0.03 eV (2.3%), and more held layers by 0.10 eV (7.1%), where the percentages are of those energies' mean size. By rev-vdW-DF2's static energies this ending would take up more Si even at the film's Si-poor limit, so a lone fragment here binds to a face that would probably be partly covered.", "method": "Plane-wave PAW DFT. rev-vdW-DF2 made the structures and vibrations, from starts that learned potentials proposed, and r²SCAN+rVV10, optB88-vdW and RPBE are single points on those structures. optB88-vdW is close kin to rev-vdW-DF2, so their agreement shows little, and RPBE has no dispersion, so it binds large fragments too weakly. A star marks what is adsorbed. Each fragment is alone in its cell on a clean face, where a film that grows is crowded and rough. Energies are electronic, with no zero-point energy unless they say so. The slab is Zr18Si36, with its lowest 30 atoms held, in a cell of 0.92 nm² by 25 Å, with a dipole correction. Its k-mesh is 2×2 shifted for structures and 3×3 for energies, which are extrapolated from a Gaussian smearing of 0.2 eV. Each energy had a search for lower electronic states. rev-vdW-DF2's also tested for a magnet, and the other methods have spin only where it found one. Free molecules and solids were relaxed in rev-vdW-DF2 too, in cells and meshes of their own, and each method has one cutoff for them and the slab. Atoms count as bonded within 1.22 times the sum of their covalent radii plus 0.1 Å, and hollows of different stacking aren't told apart. Wavenumbers are with the slab held still, so by the reduced mass the stretch of a bond to one of its atoms is too low, by up to about half where that atom is much the lighter.", "search": "The learned potential PET-MAD relaxed 32 starts, which were made by docking it at random sites. Another learned potential relaxed 48 more starts. DFT relaxed 3 of the proposed structures.", "known_errors": ["Against 9 binding energies of H, O and small molecules on Ru, Rh and Ir, derived from measurements, the mean absolute error was 0.33 eV (29% of the mean size) in rev-vdW-DF2, 0.49 (43%) in r²SCAN+rVV10, 0.33 (29%) in optB88-vdW and 0.29 (25%) in RPBE. In rev-vdW-DF2, all of them were too strong. RPBE's error is mostly that of NH₃ and two alkanes, which it binds too weakly or not at all. In rev-vdW-DF2, 7 differences between them of over 0.2 eV (0.61 on average) were 25% off, and 100% had the right sign. So rev-vdW-DF2 missed our pass mark (0.2 eV and 25%, with differences under 50% off and 85% right in sign). Trends between faces are barely tested. No measured case had a halogen, a precursor or a large ligand, or was on Mo or a compound.", "A random 75 early fragments were searched again, about three times as hard and from another seed. In rev-vdW-DF2 that found a state over 0.1 eV lower (3% of a mean formation energy) in 6 of them, by at most 0.8 eV. The larger ones among them had had about 50 to 65 starts on PET-MAD, where later ones have 112."], "adsorption_energy_eV": {"reaction": "I(g) → I*", "unpaired_electrons_in_the_gas": 1, "rev-vdW-DF2": -3.02, "r²SCAN+rVV10": -3.1, "optB88-vdW": -2.98, "RPBE": -2.42, "range": "0.68 eV, 24% of their mean size (0.12 eV without RPBE)", "signs": "agree"}, "formation_energy_eV": {"reaction": "HI(g) → I* + 0.5 H2(g)", "rev-vdW-DF2": -1.89, "r²SCAN+rVV10": -2.01, "optB88-vdW": -1.9, "RPBE": -1.39, "range": "0.62 eV, 34% of their mean size (0.12 eV without RPBE)", "signs": "agree"}, "desorption": {"about": "Whole, by detailed balance with an ideal gas, assuming that every collision sticks with no barrier, on 15 sites a nm². It may react sooner. The adsorbate's atoms vibrate harmonically on a rigid slab, with imaginary modes and those under 50 cm⁻¹ raised to that, which understates the entropy of what is loosely bound.", "°C": [200, 300, 400], "rev-vdW-DF2_zero_point_change_on_adsorbing_eV": 0.02, "free_energy_of_adsorption_at_10_Pa_eV": {"rev-vdW-DF2": [-2.02, -1.81, -1.61], "r²SCAN+rVV10": [-2.11, -1.9, -1.69], "optB88-vdW": [-1.98, -1.77, -1.57], "RPBE": [-1.42, -1.22, -1.01]}, "log10_rate_constant_per_s": {"rev-vdW-DF2": [-17.7, -12.1, -8.3], "r²SCAN+rVV10": [-18.6, -12.9, -8.9], "optB88-vdW": [-17.2, -11.8, -8.0], "RPBE": [-11.3, -6.9, -3.8], "range": [7.3, 6.0, 5.1], "range_without_RPBE": [1.4, 1.1, 0.9]}}, "in_rev-vdW-DF2": {"bonded": "I to 1 Si and 1 Zr", "bonds_to_the_slab_Å": {"I1–Si(s)": [2.58], "I1–Zr(s)": [3.03]}, "bader_charge_e": -0.44, "work_function_eV": {"clean": 4.95, "with_it": 4.74}, "d_band_centre_of_the_bonded_atoms_when_clean_eV": 1.3, "largest_move_of_a_slab_atom_Å": 0.29, "wavenumbers_cm-1": "41 67 126", "poses_and_their_eV_above_it_on_the_structures_mesh": [["I to 1 Si and 1 Zr", 0.0], ["I to 1 Si and 2 Zr", 0.3], ["I to 2 Si and 1 Zr", 0.4]], "structure_Å": "I1 0.00 0.00 1.57; Zr(s) -1.24 0.83 -1.06; Si(s) 1.09 -0.73 -0.64"}, "run_times": ["a search for a fragment's poses with the learned potential PET-MAD (55 atoms): 32 s on 16 vCPUs (Intel Xeon).", "relaxations with a learned potential, and not DFT (55 atoms): 7 s on one shared H100.", "rev-vdW-DF2 relaxation of a slab, 4 runs (54 to 55 atoms): 18 to 45 s each on 16 vCPUs (AMD EPYC).", "rev-vdW-DF2 single point on a slab, with a search for lower electronic states, 3 runs (54 to 55 atoms): 11 to 230 s each on 16 vCPUs (AMD EPYC, Intel Xeon).", "r²SCAN+rVV10 single point on a slab, with a search for lower electronic states, 2 runs (54 to 55 atoms): 57 to 105 s each on 16 vCPUs (AMD EPYC, Intel Xeon).", "optB88-vdW single point on a slab, with a search for lower electronic states, 2 runs (54 to 55 atoms): 36 to 50 s each on 16 vCPUs (Intel Xeon).", "RPBE single point on a slab, with a search for lower electronic states, 2 runs (54 to 55 atoms): 16 to 46 s each on 16 vCPUs (AMD EPYC, Intel Xeon).", "rev-vdW-DF2 force constants of an adsorbate by finite differences in the DFT code (55 atoms): 59 s on 16 vCPUs (AMD EPYC)."]}